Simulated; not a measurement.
{"formula": "Rb4RhO4", "space_group": "I4/m", "property": "band gap", "method": {"name": "HSE06, without phonons or spin–orbit coupling", "program": "dft", "known_error": "In our one test on a magnet of a 4d or 5d metal HSE06's gap was about 2 eV wider than the measured one, and in 44 magnetic insulators of 3d metals it missed by 0.7 eV on average."}, "notes": ["Whether the gap is direct is judged in the zone of the magnetic cell, which is twice as large as the crystal's primitive cell and folds its bands.", "Excitations within a partly filled d shell can absorb light far below this gap.", "The remaining notes are on the crystal's structure and ground state.", "r²SCAN can choose the wrong magnetic order, or give one to a crystal that really has none."], "caution": "The crystal's structure or ground state is in some doubt; see the notes after the results.", "values": {"band_gap_eV": 2.52, "gap_type": "indirect", "least_direct_gap_eV": 2.55}, "structure": {"cell": {"a": 10.026, "c": 4.225}, "sites": [["Rb", "8h", 0.2474, 0.4027, 0], ["Rh", "2a", 0, 0, 0], ["O", "8h", 0.0769, 0.1751, 0]], "relaxed_in": "r²SCAN", "starting_structure": "a calculated one, made by putting other elements into a structure from the Materials Project or the Crystallography Open Database and relaxing it with the learned potential PET-OMat"}, "ground_state": {"method": "r²SCAN", "program": "dft", "energy_above_hull_meV_per_atom": 0, "band_gap_eV": 1.35, "magnetic_order": "antiferromagnetic"}, "notes_on_the_results": {"notes": ["The remaining notes are on the crystal's structure and ground state.", "The ground state leaves out spin–orbit coupling, which is strong on Rh, and can change or remove the moments, and with them the order and any gap."]}, "run_times": {"this_property": ["HSE06 single point with band energies (18 atoms, 18 k-points, bands at 6 k-points, spin-polarised): 75 s on 16 vCPUs (Intel Xeon)."]}}